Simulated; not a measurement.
{"formula": "CaSn2I6", "space_group": "R-3m", "property": "electric field gradients and quadrupole couplings", "method": {"name": "r²SCAN+rVV10", "program": "dft", "known_error": "In our tests on 74 crystals, 83 quadrupole couplings of various elements lay typically 10% from the measured ones, and within 25% four times in five, though small ones can be far off."}, "notes": ["The gradients are for atoms at rest. Vzz is the tensor's principal value of largest size. A coupling is the size of eQVzz/h, for the isotope's tabulated quadrupole moment Q (Stone, IAEA, INDC(NDS)-0833, 2021). A site's number counts its element's sites in the structure's order.", "Spin–orbit coupling is left out, which can move the gradients at and beside Sn and I. In our tests it moved some heavy elements' by next to nothing, and Bi's in Bi₂Se₃ by over half.", "The remaining notes are on the crystal's structure and ground state.", "The gap of a halide in r²SCAN+rVV10 is typically 25 to 35% too narrow, by our tests.", "With spin–orbit coupling a gap in r²SCAN+rVV10 is usually too narrow, so it needn't be nearer the real one than the gap without."], "structure": {"cell": {"a": 4.473, "c": 63.27}, "sites": [["Ca", "3a", 0, 0, 0], ["Sn", "6c", 0, 0, 0.4444], ["I", "6c", 0, 0, 0.0817], ["I", "6c", 0, 0, 0.1928], ["I", "6c", 0, 0, 0.3054]], "relaxed_in": "r²SCAN+rVV10", "starting_structure": "a calculated one, made by putting other elements into a structure from the Materials Project or the Crystallography Open Database and relaxing it with the learned potential PET-OMat"}, "values": {"sites": {"Ca": {"Vzz_1e21_V_per_m2": 0.2, "asymmetry": 0.0, "isotope": "43Ca", "quadrupole_coupling_size_MHz": 0.199, "highest_NQR_line_MHz": 0.043}, "Sn": {"Vzz_1e21_V_per_m2": 0.7, "asymmetry": 0.0}, "I1": {"Vzz_1e21_V_per_m2": 2.07, "asymmetry": 0.0, "Vzz_axis": "along c", "isotope": "127I", "quadrupole_coupling_size_MHz": 34.5, "highest_NQR_line_MHz": 10.3}, "I2": {"Vzz_1e21_V_per_m2": 2.24, "asymmetry": 0.0, "Vzz_axis": "along c", "isotope": "127I", "quadrupole_coupling_size_MHz": 37.3, "highest_NQR_line_MHz": 11.2}, "I3": {"Vzz_1e21_V_per_m2": -1.92, "asymmetry": 0.0, "Vzz_axis": "along c", "isotope": "127I", "quadrupole_coupling_size_MHz": 31.9, "highest_NQR_line_MHz": 9.56}}}, "ground_state": {"method": "r²SCAN+rVV10", "program": "dft", "energy_above_hull_meV_per_atom": 1, "magnetic_order": "none"}, "notes_on_the_results": {"notes": ["By Löwdin's projections, I1's p orbital along the axis of Vzz holds 1.74 electrons, and the two across it 1.74 each on average; I2's p orbital along the axis of Vzz holds 1.74 electrons, and the two across it 1.74 each on average; I3's p orbital along the axis of Vzz holds 1.82 electrons, and the two across it 1.80 each on average. These counts move charge from anions to cations, so they compare only between sites with like neighbours, and to about 0.03 electron. In our tests an imbalance of under 0.2 electron followed the gradient poorly."]}, "run_times": {"this_property": ["r²SCAN+rVV10 single point with electric field gradients (9 atoms, 169 k-points): 41 s on 4 vCPUs (Intel Xeon).", "r²SCAN+rVV10 single point (9 atoms, 169 k-points): 37 s on 4 vCPUs (Intel Xeon).", "Together these used 5.2 vCPU-minutes."]}}